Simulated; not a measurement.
{"formula": "KCoScF6", "space_group": "P312", "property": "magnetic ordering temperature, exchange couplings and magnons", "method": {"name": "r²SCAN+U (U = 2.3 eV on Co) fit to collinear orders' energies, with a classical Monte Carlo", "program": "The DFT code and UppASD 6.0.2", "known_error": "On oxides and fluorides with a U it was mostly too low, and came within a quarter of the measured ordering temperature for 7 of 9 in our first test but only 1 of 11 in a second, where it gave 0.1 to 2 times the measured one, and it was far too high for a ferromagnetic iodide."}, "notes": ["These values belong to the calculated collinear order, which may well not be the real one, and another order would have others.", "The couplings are from the energies of collinear orders, with the relaxed crystal held. 14 runs were made, in cells of up to 36 atoms. The k-meshes have 16 to 48 points.", "The remaining notes are on the crystal's structure and ground state.", "In our tests on five chlorides and bromides, the gap in r²SCAN with a U was up to 1.5 eV too narrow. We have tested no fluoride, whose gap may be several eV too narrow.", "r²SCAN+U can choose the wrong magnetic order, or give one to a crystal that really has none."], "caution": "The crystal's structure or ground state is in some doubt; see the notes after the results.", "values": {"curie_temperature_K": null}, "structure": {"cell": {"a": 5.454, "c": 5.619}, "sites": [["K", "1a", 0, 0, 0], ["Co", "1d", "1/3", "2/3", 0.5], ["Sc", "1f", "2/3", "1/3", 0.5], ["F", "6l", 0.3735, 0.0039, 0.6938]], "relaxed_in": "r²SCAN+U (U = 2.3 eV on Co)", "starting_structure": "a calculated one from the Alexandria database"}, "ground_state": {"method": "r²SCAN+U", "program": "dft", "energy_above_hull_meV_per_atom": 44, "magnetic_order": "ferromagnetic", "kind_of_order_is_decided_in_this_method": false}, "notes_on_the_results": {"notes": ["They are fitted to E = −Σ J e·e over pairs of unit vectors, so a positive J favours parallel spins. There are 4 couplings, out to 7.8 Å, which take in those of longer bonds. The fit misses the energies by 0.00 meV per spin, where those energies span 0.02 meV per spin. The spins are Co 3.0 μB, by the orders' net moments.", "No coupling reaches 0.01 meV, so its spins are as good as free, and there are no values.", "The remaining notes are on the crystal's structure and ground state.", "The magnetic order is undecided, since the lowest states are too close to rank with confidence."]}, "run_times": {"this_property": ["r²SCAN+U single point, 6 runs (18 atoms, spin-polarised): from 35 s (48 k-points) to 51 s (36 k-points) on 4 vCPUs (Intel Xeon), summing to 4.0 min.", "r²SCAN+U single point, 8 runs (36 atoms, spin-polarised): from 13 s (18 k-points) to 45 s (16 k-points) on 16 vCPUs, summing to 3.7 min.", "Together these used 74 vCPU-minutes."]}}